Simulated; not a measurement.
{"formula": "HoRh6Ge4", "space_group": "P-6m2", "property": "electric field gradients and quadrupole couplings", "method": {"name": "r²SCAN", "program": "our DFT code", "known_error": "In our tests on 74 crystals, 83 quadrupole couplings of various elements lay typically 10% from the measured ones, and within 25% four times in five, though small ones can be far off."}, "notes": ["The gradients are for atoms at rest. Vzz is the tensor's principal value of largest size. A coupling is the size of eQVzz/h, for the isotope's tabulated quadrupole moment Q (Stone, IAEA, INDC(NDS)-0833, 2021). A site's number counts its element's sites in the structure's order.", "In our tests on five metals of lanthanides with 4f in the core, each relaxed in both codes, our DFT code's and VASP's gradients at atoms other than the lanthanide and Pt differed by up to a quarter, and small ones and their asymmetries by more.", "Any hyperfine field from the 4f moments of Ho is left out.", "The remaining notes are on the crystal's structure and ground state.", "Ho is calculated as trivalent, with its 4f electrons held in the core, so their moment and levels are left out. Its PAW file is pslibrary's, regenerated with an added f projector that was set by agreement with VASP."], "caution": "Some of these results are doubtful; see the notes after them.", "values": {"sites": {"Ho": {"Vzz_1e21_V_per_m2": null}, "Rh1": {"Vzz_1e21_V_per_m2": 5.11, "asymmetry": 0.69}, "Rh2": {"Vzz_1e21_V_per_m2": -5.22, "asymmetry": 0.5}, "Ge1": {"Vzz_1e21_V_per_m2": 1.72, "asymmetry": 0.0, "Vzz_axis": "along c", "isotope": "73Ge", "quadrupole_coupling_size_MHz": 8.15, "highest_NQR_line_MHz": 1.36}, "Ge2": {"Vzz_1e21_V_per_m2": 8.11, "asymmetry": 0.55, "Vzz_axis": "at right angles to c", "isotope": "73Ge", "quadrupole_coupling_size_MHz": 38.4, "highest_NQR_line_MHz": 6.25}}}, "structure": {"cell": {"a": 7.151, "c": 3.801}, "sites": [["Ho", "1a", 0, 0, 0], ["Rh", "3j", 0.5333, 0.4667, 0], ["Rh", "3k", 0.1983, 0.8017, 0.5], ["Ge", "1c", "1/3", "2/3", 0], ["Ge", "3k", 0.8035, 0.1965, 0.5]], "relaxed_in": "r²SCAN", "starting_structure": "a calculated one from the Materials Project"}, "ground_state": {"method": "r²SCAN", "program": "our DFT code", "energy_above_hull_meV_per_atom": 0, "magnetic_order_without_4f_moments": "none"}, "notes_on_the_results": {"notes": ["In 10²¹ V/m², Vzz comes out as −8.67 (asymmetry 0.00) at Ho. That isn't given as a value, since the 4f electrons are frozen as a round shell, which leaves out their own gradient.", "By Löwdin's projections, Ge1's p orbital along the axis of Vzz holds 0.91 electrons, and the two across it 0.95 each on average; Ge2's p orbital along the axis of Vzz holds 0.86 electrons, and the two across it 0.98 each on average. These counts move charge from anions to cations, so they compare only between sites with like neighbours, and to about 0.03 electron. In our tests an imbalance of under 0.2 electron followed the gradient poorly.", "At Rh1 and Rh2, a coarser mesh of k-points may change the gradient by up to a quarter, or by 0.04 × 10²¹ V/m² where it is small."]}, "run_times": {"this_property": ["Our DFT code, r²SCAN single point with electric field gradients, 2 runs (11 atoms): 32 s (637 k-points) and 58 s (1,377 k-points) on 4 vCPUs (AMD EPYC).", "Our DFT code, r²SCAN single point (11 atoms, 637 k-points): 46 s on 4 vCPUs (AMD EPYC).", "Together these used 9.1 vCPU-minutes."]}}